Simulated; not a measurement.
{"property": "adsorption energy", "adsorbate": "InCl3", "adsorbate_name": "indium trichloride", "adsorbate_formula": "Cl3In", "surface": "bare anatase TiO₂(101)", "series": ["Adsorption of the compounds MCl3 on bare anatase TiO₂(101), changing the central atom M", "Adsorption of InCl3 on bare oxides, changing the oxide"], "definition": "The energy of the slab with one adsorbate, less those of the relaxed clean slab and the free adsorbate, so that a negative one means binding. It has no zero-point, thermal or spin–orbit term.", "method": "Plane-wave PAW DFT, with a dipole correction and Gaussian smearing of 0.01 eV, extrapolated to none. r²SCAN+rVV10 relaxed the slabs at a cutoff of 570 eV with the Γ point. rev-vdW-DF2, RPBE-D3, HSE06-D3 and ωB97M-V are self-consistent single points on those structures, at 510 eV (570 for ωB97M-V). D3 is the dftd3 library's, with zero damping for RPBE and Becke–Johnson damping for HSE06. The free adsorbate is in a box, at Γ. The DFT code's cutoffs are the middle of a smooth edge, and its single points have its search for lower electronic states. The slab's runs have no spin, and that with the adsorbate was tested for a magnetic state.", "slab": "The slab was cut from the bulk crystal, with 4 corrugated layers, of which the lowest is held. Its back is bare and relaxed. Its cell has 96 O and 48 Ti, and one adsorbate on one side, which is 0.86 per nm².", "search": "The learned potential PET-MAD with D3 and another learned potential proposed poses from 208 starts and 48 further moves. DFT took a few steps in 10 trials, and went on to relax 4. The search was for the whole molecule, and didn't look for its reactions, whose products may lie much lower. Starts were put in contact, so a barrier may lie between the gas and a structure here.", "known_errors": "Against 25 measured energies of small molecules on bare MgO, TiO₂ and ZnO, r²SCAN+rVV10 passed our check. It missed them by 0.12 eV on average (20% of their mean), always binding too strongly, and changes between like cases by 0.08 eV (23%). The other methods' errors in the energies were 9% in rev-vdW-DF2, 17% in RPBE-D3, 24% in HSE06-D3 and 19% in ωB97M-V. None of those adsorbates had Cl or In, so this case counts as unchecked. In 76 adsorptions of molecules on silicon and, less often, its oxide and nitride, mostly weak ones, the mean differences from our values corrected to CCSD(T) were 8% (0.05 eV) for r²SCAN+rVV10, 10% for rev-vdW-DF2, 12% for ωB97M-V, 15% for RPBE-D3 and 17% for HSE06-D3. In 70 random cases, two searches that were at least as thorough as this one differed by over 0.05 eV in five (by up to 1.2 eV, or about 50%), and in a sixth only one of them found a minimum with the molecule whole. So a lower structure is missed in a few per cent or more. In 25 cases, 1.3 to 2 times the area moved the energy by 0.02 eV on average (1%), and 0.19 at most. In 27 cases on nine crystalline faces, a slab half as thick again moved it by 0.01 eV on average (1%) and 0.08 at most, but on rutile TiO₂(110) the thickness moved it by up to 0.3 eV (12%).", "notes": ["The energies count from a single molecule, but its vapour can be largely dimers or larger clusters, from which it would bind less strongly."], "adsorption_energy_eV": {"r²SCAN+rVV10": -2.26, "rev-vdW-DF2": -1.84, "RPBE-D3": -1.75, "HSE06-D3": -2.38, "ωB97M-V": -2.26}, "agreement": "The 5 functionals agree on the sign. They span 0.63 eV, or 28% of r²SCAN+rVV10's value.", "log10_of_the_desorption_rate_per_s": {"about": "Only an estimate, which takes the binding energy for the barrier. Its prefactor of 1e16 per second is assumed, and could be off by two or three powers of ten. Each 0.1 eV of error in the energy is about another, and r²SCAN+rVV10 mostly binds too strongly, so the true rate is probably higher, and may lie outside the range. A reaction may come first.", "150 °C": {"r²SCAN+rVV10": -11, "range_over_the_functionals": [-12, -5]}, "300 °C": {"r²SCAN+rVV10": -4, "range_over_the_functionals": [-5, 1]}}, "in_r²SCAN+rVV10": {"geometry": {"about": "A bond here is a distance within 0.4 Å of the sum of two covalent radii, or 0.3 Å with H.", "binding": "Its In is bonded to 1 O of the surface; 2 of its Cl are each bonded to 1 Ti of the surface.", "bonds_to_the_surface": {"adsorbate In (which had bonds to 3 Cl) to surface O (which had bonds to 2 Ti)": {"ang": [2.09], "bond_index_ICOBI": [0.48]}, "adsorbate Cl (which had bonds to 1 In) to surface Ti (which had bonds to 5 O)": {"ang": [2.68, 2.68], "bond_index_ICOBI": [0.26, 0.26]}}, "height_of_its_lowest_Cl_over_the_outermost_O_ang": 1.74, "its_most_changed_bonds_free_and_adsorbed_ang": {"In–Cl": [[2.298, 2.394], [2.298, 2.394], [2.298, 2.309]]}, "angles_free_and_adsorbed_deg": {"at its bonded In": [[120.0, 120.0, 120.0], [106.2, 117.8, 117.9]]}, "largest_move_in_the_slab_but_for_H_ang": {"Ti": 0.22}, "shortest_distance_to_its_periodic_images_ang": 7.5}, "parts_of_the_energy_eV": {"straining_the_slab": 0.68, "straining_the_adsorbate": 0.44, "joining_the_two_in_those_shapes": -3.38}, "rVV10's_term_within_the_whole_eV": -0.43, "bader_charges_e": {"net_on_the_adsorbate's_atoms": -0.01, "at_its_closest_bonds_before_and_after": {"adsorbate In (which had bonds to 3 Cl)": [1.62, 1.75], "surface O (which had bonds to 2 Ti)": [-1.04, -1.21], "adsorbate Cl (which had bonds to 1 In)": [-0.54, -0.59], "surface Ti (which had bonds to 5 O)": [2.29, 2.31]}}, "dipole_of_the_free_adsorbate_debye": 0.0, "shift_of_the_vacuum_level_on_adsorption_eV": 0.53, "vibrations": {"about": "Harmonic and unscaled. The slab is fixed but for atoms bonded to the adsorbate (unless 6.5 or more times as heavy as their partner), so some modes are partly the slab's. The zero-point change is with all of it fixed. The adsorbed list has only modes with over 12% of their kinetic energy on the adsorbate, so it may lack the In–O stretching against the surface, in which mostly the slab's lighter atom moves. Modes against the surface are rough, and those under 100 cm⁻¹ aren't listed.", "free_per_cm": [392, 392, 344], "adsorbed_per_cm": [377, 334, 334, 304, 291, 175, 159, 139, 102], "change_of_zero_point_energy_on_adsorption_eV": 0.03}, "other_relaxed_structures": [{"binding": "2 of its Cl are each bonded to 1 Ti of the surface; its In is bonded to 2 O of the surface.", "closest_bonds": ["adsorbate Cl (which had bonds to 1 In) to surface Ti (which had bonds to 5 O), 2.60 Å", "adsorbate Cl (which had bonds to 1 In) to surface Ti (which had bonds to 5 O), 2.60 Å"], "energy_from_the_same_zero_eV": -2.16}], "structure": {"about": "In Å, from the slab's nearest atom, with z along the outward normal.", "cell_ang": [[11.325, 0.0, 0.0], [0.0, 10.247, 0.0], [0.0, 0.0, 34.0]], "adsorbate": ["In 0.00 0.98 1.84", "Cl 0.00 -0.73 3.40", "Cl -1.91 2.42 1.76", "Cl 1.91 2.42 1.76"], "nearest_atoms_of_the_slab": ["O 0.00 0.00 0.00", "Ti 1.90 3.45 -0.71", "Ti -1.91 3.45 -0.71", "O 3.79 2.95 -0.66", "O -3.79 2.95 -0.66", "O 0.00 2.94 -0.69", "O 1.88 5.10 0.06", "O -1.88 5.10 0.06", "O 1.89 1.52 -1.46", "O -1.89 1.52 -1.46", "Ti 0.00 1.19 -1.58", "O 3.76 -0.05 -0.01", "O -3.76 -0.05 -0.01", "Ti 0.00 -1.69 -0.89"]}}, "orbital_levels_from_the_vacuum_eV": {"about": "A thin slab's edges differ from a thick crystal's, and may be those of either face. An empty level within 1.2 eV of the vacuum is left out.", "r²SCAN+rVV10": {"clean_slab_over_the_whole_zone": {"highest_filled": -7.73, "lowest_empty": -4.96}, "free_adsorbate": {"highest_filled": -8.33, "lowest_empty": -3.54}, "clean_slab_on_the_mesh": {"highest_filled": -7.85, "lowest_empty": -4.96}, "with_the_adsorbate_on_the_mesh": {"highest_filled": -8.36, "lowest_empty": -5.49, "shares_of_those_on_the_adsorbate": [0.0, 0.0]}}, "HSE06": {"clean_slab_over_the_whole_zone": {"highest_filled": -8.46, "lowest_empty": -4.55}, "free_adsorbate": {"highest_filled": -9.03, "lowest_empty": -3.3}, "clean_slab_on_the_mesh": {"highest_filled": -8.58, "lowest_empty": -4.55}, "with_the_adsorbate_on_the_mesh": {"highest_filled": -9.06, "lowest_empty": -5.08, "shares_of_those_on_the_adsorbate": [0.93, 0.0]}}}, "runs_below": "They are those on the slab with its adsorbate, and any that ran out of memory. The references' had like inputs, and are left out with their warnings. The first steps were stopped after six on purpose, which the DFT code can call a failure.", "run_times": ["relaxations with a learned potential, and not DFT (148 atoms): 26 s on one shared H100.", "search for poses with the learned potential PET-MAD-S 1.6.0 and D3 (148 atoms): 1,601 s on 16 vCPUs (AMD EPYC).", "r²SCAN+rVV10 first steps from several poses in the DFT code, 3 runs (148 atoms): 385 to 531 s each on 8 vCPUs (AMD EPYC, Intel Xeon).", "r²SCAN+rVV10 relaxation, 4 runs (148 atoms): 88 to 114 s each on 8 vCPUs (AMD EPYC, Intel Xeon).", "r²SCAN+rVV10 forces at displaced structures, for vibrations, in the DFT code (148 atoms): 1,474 s on 8 vCPUs (AMD EPYC).", "r²SCAN+rVV10 single point, 2 runs (148 atoms): 204 to 340 s each on 8 vCPUs (AMD EPYC).", "rev-vdW-DF2 and RPBE single points (148 atoms): 66 s on 8 vCPUs (Intel Xeon).", "HSE06 single point (148 atoms): 616 s on 8 vCPUs (AMD EPYC).", "run in the DFT code that needed more memory: 1,021 s on 8 vCPUs (AMD EPYC).", "ωB97M-V single point (148 atoms): 1,613 s on 16 vCPUs (Intel Xeon)."]}